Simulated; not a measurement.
{"formula": "Cs3LaPu2S6", "space_group": "C2/m", "property": "magnetic ground state among collinear orders", "method": {"name": "r²SCAN+rVV10", "program": "dft", "known_error": "On compounds of Ce, Yb and the actinides in our tests, it told rightly whether a magnet has a net moment or is an antiferromagnet in 29 of 41, and gave moments to 30 of 43 that have no magnetic order."}, "notes": ["The moments are spins alone, and a site's is that within a sphere whose radius is about 0.4 of its atom's shortest bond.", "A label such as S1 counts that element's sites, in the structure's order.", "The values with spin–orbit coupling rest on a further run, with no atom moved and the spins started along c. All the others leave it out. A small change in an actinide's spin doesn't show that the coupling matters little.", "A partly filled 5f shell has several states in r²SCAN, and a calculation can end in one that is up to 0.1 eV per atom above the lowest, with another gap and another ranking of the magnetic orders.", "The moments on plutonium are the spins alone, without the orbital moment, which opposes the spin and is usually as large or larger. The real moments on plutonium, and their order, may be quite different, or they may vanish. With five 5f electrons plutonium's real moment is about 1 μB at most, and with six it is zero, so a larger spin here doesn't mean a larger real moment.", "r²SCAN puts the filled 5f levels of plutonium too high and the empty ones too low, so the real gap may be much wider than r²SCAN's."], "caution": "Some of these results are doubtful; see the notes after them.", "values": {"magnetic_order": "ferromagnetic", "kind_of_order_is_decided_in_this_method": false, "net_moment_μB_per_formula_unit": 10.0, "magnetisation_T": 0.31, "site_moments_μB": {"Pu": 4.75, "S1": -0.04, "S2": -0.04}, "with_spin_orbit": {"sizes_of_spin_moments_μB": {"Pu": 4.57}, "net_spin_moment_μB_per_formula_unit": 9.71}, "without_it_on_the_same_k_points": {"sizes_of_spin_moments_μB": {"Pu": 4.75}, "net_spin_moment_μB_per_formula_unit": 10.0}}, "structure": {"cell": {"a": 7.337, "b": 12.626, "c": 8.369, "beta": 107}, "sites": [["Cs", "2a", 0, 0, 0], ["Cs", "4g", 0, 0.3351, 0], ["La", "2d", 0, 0.5, 0.5], ["Pu", "4h", 0, 0.1668, 0.5], ["S", "4i", 0.2211, 0, 0.6849], ["S", "8j", 0.2324, 0.3294, 0.6862]], "relaxed_in": "r²SCAN+rVV10", "starting_structure": "a calculated one from the Alexandria database"}, "ground_state": {"method": "r²SCAN+rVV10", "program": "dft", "energy_above_hull_meV_per_atom": 3}, "notes_on_the_results": {"notes": ["By their coarse meshes of k-points, the list's energies can be several meV off.", "The magnetic order is undecided, since the lowest states are too close to rank with confidence. One of them has opposed spins and no net moment, and the values are for another.", "This is the lowest state found from ten collinear starts. The list's distances and energies, per Pu, are from rougher runs with fewer k-points, on the structure relaxed from parallel spins. The gap depends on the order: in r²SCAN+rVV10 and on the same k-points, another state, with opposed spins and no net moment, has a gap that is 0.18 eV wider. The list leaves out further states, from +1.4 up."]}}